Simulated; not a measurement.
{"property": "core-level binding energies and their shifts (XPS)", "surface": "AlN(10-10), with one NH₂ on each top Al and one H on each top N", "species": "What this step leaves on the surface.", "step": "First ligand exchange, on AlN(10-10), with one NH₂ on each top Al and one H on each top N: HfCl₄ binds at N–H and loses Cl as HCl", "equation": "N–H* + HfCl₄ → N–HfCl₃* + HCl", "notation": "A star marks what is bound to the surface.", "molecules": ["HfCl₄, hafnium tetrachloride", "HCl, hydrogen chloride"], "structure_from": "r²SCAN+rVV10 in our DFT code relaxed it, after a search with a learned potential. In that functional the step's energy is -0.55 eV, where a negative one is downhill. That doesn't show that the step occurs, and the product may have lower forms.", "series": ["Core levels after a step on several surfaces: HfCl₄ binds at X–H and loses Cl as HCl, changing the surface", "Core levels after a step on AlN(10-10), with one NH₂ on each top Al and one H on each top N: MCl₄ binds at N–H and loses Cl as HCl, changing the central atom M", "Core levels after a step on AlN(10-10), with one NH₂ on each top Al and one H on each top N: HfL₄ binds at N–H and loses L as HL, changing the ligand L"], "slab": "The slab was cut from the bulk crystal, with 4 bilayers and the same ending on its back. That and the lowest 2 bilayers are held. The best arrangements from annealing with the learned potential PET-MAD-S were at most 0.01 eV lower in DFT. Here its cell has 48 Al, 60 N, 35 H, Hf and 3 Cl in all, on 0.93 nm², which makes 1.08 of the added species per nm².", "definition": "A binding energy is the energy that takes one electron out of that atom's core shell, with the other electrons relaxed and the nuclei held, as in the main line of an X-ray photoelectron spectrum (XPS). It counts from the clean face's vacuum level, with the substrate's own lines held where they are on the clean face, as spectra are aligned in practice. A measured spectrum counts from the sample's Fermi level, and so lies several eV lower, so it's the distances between the lines here, the substrate's included, that compare with one. A shift is this line less the other, so that a positive one is a higher binding energy. Its initial-state part is the change in the depth of the shell's Kohn–Sham level without a hole, and its final-state part is the rest, which is negative where the hole is better screened. Satellites, multiplets and vibrations are left out.", "method": "Plane-wave PAW DFT in VASP 6.6.1, in r²SCAN, HSE06 and PBEsol, all on that one structure, with a cutoff of 450 eV, real-space projectors, Gaussian smearing of 0.05 eV, the Γ point, and the Coulomb kernel cut off across the vacuum. The PAW files are Al_GW, N_GW, H, Hf_sv_GW and Cl_GW. Each energy is the difference of two self-consistent total energies, with and without the hole (ΔSCF). The hole is spherical and has no spin, and the rest of the core is frozen. The runs have no spin. The electron leaves the slab. Our own classical correction turns the thin slab, with a hole in every cell, into a thick solid with one hole. It treats the hole as a charge in a layered dielectric (after Komsa and Pasquarello, Phys. Rev. Lett. 110, 095505, 2013), whose permittivity is the slab's own answer to a field in r²SCAN. With a hole the bands' fillings are held, with few or no empty bands, so VASP's warnings of too few bands and of their order are expected. The energy is minimised until a step gains under 3 meV, or for at most 16 steps (twice, if those still gain over 30), in PBEsol from the ground state's orbitals, and then in each other functional from the last one's. That aims at the state which grows out of the ground state, though where the hole pulls an empty level down, electrons can drift into it. Charges are Bader's, from critic2, and count the hole's own. They're only a rough guide to a shift, since a hole makes its atom's basin swell, and the border between two atoms of one element moves easily. So a species' gain of Bader electrons overstates what the hole draws from the slab, most of all where its atom is bonded to the surface. A bond here is a distance within about 0.4 Å of the sum of two covalent radii.", "scale": "The calculation gives only differences, so each functional is made to match one measured line of each element, which no shift depends on: Hf 4f7/2 at 14.2 eV from the Fermi level in hafnium (as given by the X-Ray Data Booklet), with HSE06 made to match r²SCAN on HfCl4 gas instead; Cl 2p3/2 at 207.39 eV in HCl gas (as given by Beach, 1985); N 1s at 405.52 eV in NH3 gas (as given by Jana and Herbert, 2023); Al 2p3/2 at 72.7 eV from the Fermi level in aluminium (as given by Preobrajenski et al., 2021), with HSE06 made to match r²SCAN on AlCl3 gas instead. ", "known_errors": "Our lab check was on OH, water and small molecules on oxides, half of them on TiO₂. r²SCAN missed 14 measured shifts between two lines of one element in one sample by 0.30 eV on average, or 11% of their mean size (HSE06 by 0.31 eV and PBEsol by 0.29 eV), and by 1.1 at most, and had the right sign in 14 of the 14 of 0.2 eV or more. It missed 4 distances between lines of unlike elements by 0.34 eV on average, or 0.16% (HSE06 by 0.26 eV and PBEsol by 0.53 eV), and by 0.5 at most. That met our own marks. It had no case like this one, with such a species on this sort of substrate, so these values' errors may be larger. A transition metal's own line in a compound is less sure: r²SCAN missed 6 measured shifts of Ti, Cr, Fe and Co between gases by 0.45 eV on average, or 18% (HSE06 by 0.30 eV). The scale of Hf and Al is set in a metallic crystal, and carries over to other materials less well. On such scales r²SCAN's binding energies of gases were off from measurements by -0.1 to +0.1 eV for Sn, -1.2 to -0.3 eV for Ti, -1.1 to -0.3 eV for Cr, +0.3 to +0.4 eV for Fe and +0.2 to +0.9 eV for Co (at most 0.3%), and no other element was tested. A distance between such a line and another element's has that error too, and shifts between like compounds should be surer. On the molecules by which we chose the PAW files, r²SCAN's shifts differed on average from those of all-electron PySCF, whose whole core relaxes, by 0.04 eV for Hf (2%; 3 molecules; 0.25 eV in the final-state part alone), 0.09 eV for Cl (3%; 7 molecules; 0.03 eV in the final-state part alone), 0.04 eV for N (1%; 8 molecules; 0.02 eV in the final-state part alone) and 0.15 eV for Al (6%; 6 molecules; 0.09 eV in the final-state part alone). In tests on a few insulators and semiconductors, a line moved by 0.03 eV on average and 0.16 at most with the holes twice as far apart, at the same coverage (21 holes, in PBEsol); by 0.03 eV on average and 0.10 at most with a thicker slab (9 holes, in PBEsol); by 0.01 eV on average and 0.08 at most with a finer k-mesh (15 holes, in PBEsol); by 0.03 eV on average and 0.13 at most with a cutoff of 600 eV and exact projectors (9 holes, in r²SCAN). Between our thin slabs of one compound, the distance of the substrate's own lines from each other varies by up to about 0.4 eV (0.7 in SrTiO₃). No shift of a surface species from a free molecule was checked against measurements, and such a one also has the error of the face's vacuum level. The lines are for this coverage, and include the field of the species in the other cells. In three PBEsol tests outside metals, a quarter of the coverage moved a line by 0.14 to 0.37 eV, or 14 to 27% of the species' change to the vacuum level. A line also depends on its structure: bonds 0.02 Å shorter moved one molecule's Hf 4f by 0.22 eV.", "doubts_on_the_structure": ["Each line's atom is described by its bonds in the structure that was used."], "substrate": {"about": "Its own lines are of a hole on one atom near the clean slab's middle, which is only 6 Å under its outermost atoms, moved by their initial-state shifts to the mean of that element's atoms there.", "binding_energy_eV": {"Al 2p3/2": {"r²SCAN": 77.44, "HSE06": 77.36, "PBEsol": 77.21}, "N 1s": {"r²SCAN": 400.87, "HSE06": 400.94, "PBEsol": 400.94}}, "electronic_permittivity_in_the_slab's_middle_in_r²SCAN": 4.1, "change_of_the_vacuum_level_from_the_clean_face's_in_r²SCAN_eV": 1.74}, "lines": [{"line": "Hf 4f7/2", "atom": "Hf1", "which_is": "Hf in Cl3Hf, bonded to 3 Cl, and to 2 N of the surface", "atoms_like_it_with_itself": 1, "bond_lengths_ang": {"Cl": [2.36, 2.41, 2.44], "surface N": [1.95, 2.33]}, "height_over_the_clean_face's_outermost_heavy_atom_ang": 1.4, "binding_energy_eV": {"r²SCAN": 20.57, "HSE06": 20.54, "PBEsol": 20.16}, "shifts": [{"from": "free HfCl4's Hf bonded to 4 Cl", "eV": {"r²SCAN": -3.7, "HSE06": -3.73, "PBEsol": -3.73}, "initial-state_part_in_r²SCAN_eV": -2.57, "final-state_part_in_r²SCAN_eV": -1.13}], "in_r²SCAN": {"bader_charge_without_and_with_the_hole_e": [2.36, 2.38], "species'_gain_of_bader_electrons_with_the_hole": 0.45, "correction_for_the_hole's_images_already_included_eV": 4.19}}, {"line": "Cl 2p3/2", "atom": "Cl2", "which_is": "Cl in Cl3Hf, bonded to Hf", "atoms_like_it_with_itself": 3, "bond_lengths_ang": {"Hf": [2.44]}, "hydrogen_bonds": ["accepted from N, 2.56 Å from the H"], "height_over_the_clean_face's_outermost_heavy_atom_ang": 1.6, "binding_energy_eV": {"r²SCAN": 202.75, "HSE06": 202.75, "PBEsol": 202.74}, "shifts": [{"from": "free HfCl4's Cl bonded to Hf", "eV": {"r²SCAN": -3.37, "HSE06": -3.4, "PBEsol": -3.39}, "initial-state_part_in_r²SCAN_eV": -2.28, "final-state_part_in_r²SCAN_eV": -1.09}], "in_r²SCAN": {"bader_charge_without_and_with_the_hole_e": [-0.7, 0.04], "species'_gain_of_bader_electrons_with_the_hole": 0.18, "range_of_the_like_atoms'_initial-state_shifts_from_this_one_eV": [-0.27, 0.0], "correction_for_the_hole's_images_already_included_eV": 4.2}}, {"line": "N 1s", "atom": "N3", "which_is": "surface N bonded to 2 H and Al, and to Hf of the species", "atoms_like_it_with_itself": 1, "bond_lengths_ang": {"H": [1.02, 1.02], "Al": [1.9], "species Hf": [2.33]}, "height_over_the_clean_face's_outermost_heavy_atom_ang": 0.1, "binding_energy_eV": {"r²SCAN": 402.89, "HSE06": 402.95, "PBEsol": 402.81}, "shifts": [{"from": "the substrate's own line", "eV": {"r²SCAN": 2.02, "HSE06": 2.01, "PBEsol": 1.87}, "initial-state_part_in_r²SCAN_eV": 1.11, "final-state_part_in_r²SCAN_eV": 0.91}], "in_r²SCAN": {"bader_charge_without_and_with_the_hole_e": [-1.59, -1.41], "correction_for_the_hole's_images_already_included_eV": 4.0}}, {"line": "N 1s", "atom": "N4", "which_is": "surface N bonded to H and Al, and to Hf of the species", "atoms_like_it_with_itself": 1, "bond_lengths_ang": {"H": [1.03], "Al": [1.83], "species Hf": [1.95]}, "hydrogen_bonds": ["accepted from N, 2.23 Å from the H", "donated to N, 2.04 Å from the H"], "height_over_the_clean_face's_outermost_heavy_atom_ang": 0.0, "binding_energy_eV": {"r²SCAN": 400.71, "HSE06": 400.74, "PBEsol": 400.79}, "shifts": [{"from": "the substrate's own line", "eV": {"r²SCAN": -0.16, "HSE06": -0.2, "PBEsol": -0.15}, "initial-state_part_in_r²SCAN_eV": -0.36, "final-state_part_in_r²SCAN_eV": 0.2}], "in_r²SCAN": {"bader_charge_without_and_with_the_hole_e": [-1.73, -1.43], "correction_for_the_hole's_images_already_included_eV": 4.03}}], "agreement_of_the_functionals": {"shifts_whose_sign_they_agree_on": 4, "shifts_whose_sign_they_disagree_on": 0, "their_mean_span": "0.06 eV, or 3% of the shifts' mean size"}, "clean_face's_top_atoms'_binding_energies_in_r²SCAN_eV": ["N bonded to 2 H and Al, 0.0 Å deep: 401.86", "N bonded to H and 3 Al, 1.8 Å deep: 401.85", "N bonded to 4 Al, 2.7 Å deep: 400.91"], "structure": {"about": "In Å, with z along the outward normal. The atoms with lines are numbered, and the rest of the species and the slab's nearest atoms follow.", "cell_ang": [[10.556, 0.0, 0.0], [-4.685, 8.773, 0.0], [0.0, 0.0, 27.0]], "atoms": ["Hf1 0.00 0.00 0.00", "Cl2 0.22 -2.43 0.13", "N3 -1.80 -0.67 -1.32", "N4 1.15 0.53 -1.48", "Cl 1.38 0.39 1.87", "Cl -1.44 1.91 0.33", "H -1.96 -1.64 -1.07", "H -2.58 -0.16 -0.90", "H 2.12 0.78 -1.24", "Al 0.80 1.03 -3.20", "Al -1.97 -0.39 -3.19", "H 2.03 -1.33 -2.33", "H -0.58 -2.89 -2.26", "H -3.98 -1.94 -0.71", "H -1.03 4.30 -0.88", "H -1.95 5.62 -0.72", "H -3.16 3.68 -1.05", "H -3.09 1.67 -2.36", "H 3.21 2.40 -0.67", "H -0.27 2.95 -2.29", "N -2.86 1.26 -3.28", "N 3.75 1.98 -1.42", "N 2.42 1.28 -4.11", "N 2.23 -1.68 -3.28", "H -4.73 3.45 -0.78", "N -0.33 -0.20 -4.09", "N -0.12 2.71 -3.27", "N -3.06 -1.65 -4.07", "N -4.41 -2.48 -1.44", "N -0.51 -3.13 -3.25"]}, "run_times": ["the ground state of a slab in VASP, in PBEsol and then r²SCAN and then HSE06, with its answer to a field (147 atoms): 1,288 s on 16 vCPUs (AMD EPYC).", "a core hole of a slab in VASP, in PBEsol and then r²SCAN and then HSE06, 4 runs (147 atoms): 534 to 667 s each on 16 vCPUs (AMD EPYC, Intel Xeon)."]}